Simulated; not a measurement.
{"formula": "Tl2Sn2S3", "space_group": "C2/c", "property": "Mössbauer parameters", "of": {"nucleus": "119Sn"}, "method": {"name": "r²SCAN+rVV10", "program": "dft", "known_error": "In our tests its isomer shifts missed 27 measured ones by 0.12 mm/s on average, and its splittings were typically a quarter off, and too large for tin(II)."}, "notes": ["The parameters are for atoms at rest. Velocities are for the γ ray of 23.87 keV. The splitting has the sign of eQVzz, for the excited level's tabulated quadrupole moment Q of −132 mb (Stone, IAEA, INDC(NDS)-0833, 2021).", "The isomer shift is against CaSnO₃ or SnO₂, from the density at the nucleus by a straight line that is fitted to the measured shifts of 27 sites. How well it ranks similar crystals hasn't been tested.", "Spin–orbit coupling is left out, which can move the gradients at and beside Tl and Sn. In our tests it moved some heavy elements' by next to nothing, and Bi's in Bi₂Se₃ by over half.", "The remaining notes are on the crystal's structure and ground state.", "Without spin–orbit coupling, a narrow gap in r²SCAN+rVV10 of a compound of Sb, Te, Hg or Tl can be too wide as well as too narrow."], "values": {"sites": {"Sn": {"isomer_shift_mm_per_s": 3.02, "quadrupole_splitting_mm_per_s": 1.66, "Vzz_1e21_V_per_m2": -18.8, "asymmetry": 0.63, "Vzz_axis": "at 37° to its shortest bond (to S)"}}}, "structure": {"cell": {"a": 14.218, "b": 7.952, "c": 7.044, "beta": 106.02}, "sites": [["Tl", "8f", 0.1181, 0.1061, 0.015], ["Sn", "8f", 0.1202, 0.369, 0.4569], ["S", "4e", 0, 0.5877, 0.25], ["S", "8f", 0.2262, 0.4186, 0.1874]], "relaxed_in": "r²SCAN+rVV10", "starting_structure": "a calculated one from the Materials Project"}, "ground_state": {"method": "r²SCAN+rVV10", "program": "dft", "energy_above_hull_meV_per_atom": 0, "magnetic_order": "none"}, "notes_on_the_results": {"notes": ["By Löwdin's projections, Sn's valence shell holds 1.69 s and 1.82 p electrons, of which the p orbital along the axis of Vzz holds 0.75 electrons, and the two across it 0.54 each on average. These counts move charge from anions to cations, so they compare only between sites with like neighbours, and to about 0.03 electron. In our tests such counts followed large changes of a gradient, but not always those of about 10%. In a few test crystals an s electron was worth about +3.6 mm/s of shift, and a p electron −0.4."]}, "run_times": {"this_property": ["r²SCAN+rVV10 single point with electric field gradients (14 atoms, 120 k-points): 10 s on 16 vCPUs (AMD EPYC).", "r²SCAN+rVV10 single point (14 atoms, 120 k-points): 14 s on 16 vCPUs (AMD EPYC).", "Together these used 6.4 vCPU-minutes."]}}